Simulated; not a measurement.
{"formula": "Al2WO6", "space_group": "P4_2/mnm", "property": "quasiparticle band gap", "method": {"name": "G₀W₀ from r²SCAN, without phonons or spin–orbit coupling, but for the values that name the coupling", "program": "dft", "known_error": "In our tests on 47 oxides of early transition metals, G₀W₀ from r²SCAN was nearly always too wide: by 0.3 eV on average against ten band gaps, and by 1.2 against 37 edges of absorption. With Ti, V or Cr that is probably partly because our basis is incomplete."}, "notes": ["For the gap with spin–orbit coupling, each band edge is moved as the coupling moves it in r²SCAN.", "Excitons absorb light below this gap: by some tens of meV in a covalent semiconductor, by up to several tenths of an eV in an oxide, and by 1 to 4 eV where molecular ions or separate groups, such as NO₂⁻ or VO₄³⁻, hold them.", "The DFT code gives the quasiparticle levels, and our own scripts extrapolate them in plane waves and k-points and interpolate them onto a denser mesh of k-points."], "structure": {"cell": {"a": 4.486, "c": 8.604}, "sites": [["Al", "4e", 0, 0, 0.3359], ["W", "2a", 0, 0, 0], ["O", "4f", 0.3048, 0.3048, 0], ["O", "8j", 0.3017, 0.3017, 0.3338]], "relaxed_in": "r²SCAN", "starting_structure": "a calculated one from the Alexandria database"}, "values": {"band_gap_eV": 3.55, "gap_type": "direct", "valence_top_at": "Γ", "conduction_bottom_at": "Γ", "least_direct_gap_eV": 3.55, "numerical_error_eV": 0.08, "quasiparticle_weight_at_valence_top": 0.76, "quasiparticle_weight_at_conduction_bottom": 0.8, "gap_between_the_same_states_in_r²SCAN_eV": 2.01, "gap_between_the_same_states_with_bare_exchange_eV": 12.4, "band_gap_with_spin_orbit_eV": 3.54, "least_direct_gap_with_spin_orbit_eV": 3.54}, "ground_state": {"method": "r²SCAN", "program": "dft", "energy_above_hull_meV_per_atom": 13, "band_gap_eV": 2.01, "band_gap_with_spin_orbit_eV": 2.0, "magnetic_order": "none"}, "notes_on_the_results": {"notes": ["On 75 k-points, with the screening and the empty bands cut off at 100 eV, G₀W₀'s gap is an unconverged 3.27 eV. Extrapolating the mesh, from 32 and 75 points, changes that by 0.00 eV. Extrapolating the basis, by runs with harder PAW files and cutoffs of up to 260 eV on a coarser mesh, and by a remainder that is fitted to higher cutoffs in small cells, changes it by +0.28 eV. The numerical error is about ±0.08 eV, mostly from the basis.", "Spin–orbit coupling changes r²SCAN's gap by under 0.02 eV."]}, "run_times": {"this_property": ["G₀W₀@r²SCAN quasiparticle energies with their ground state, 4 runs (18 atoms): from 10 s (4 k-points, 449 bands, 100 eV screening cutoff) to 47 s (4 k-points, 919 bands, 165 eV screening cutoff) on 4 vCPUs (AMD EPYC), summing to 2.2 min.", "G₀W₀@r²SCAN quasiparticle energies with their ground state, 2 runs (18 atoms): 21 s (75 k-points, 449 bands, 100 eV screening cutoff) and 36 s (4 k-points, 1,734 bands, 260 eV screening cutoff) on 16 vCPUs (AMD EPYC).", "r²SCAN single point with band energies (18 atoms, 75 k-points, bands at 15 k-points): 6 s on 4 vCPUs (AMD EPYC).", "r²SCAN+SOC single point with band energies (18 atoms, 75 k-points, with a search for the band edges over many further k-points): 8 s on 16 vCPUs (AMD EPYC).", "Together these used 27 vCPU-minutes."]}}